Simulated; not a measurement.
{"formula": "Cd4ZnS5", "space_group": "R3m", "property": "surface energy and band edges", "of": {"face": "(0 1 -1 2)", "terminations": ["Zn, with S at 0.32 Å beneath it as cut", "S, with Cd at 0.35 Å, S at 0.69 Å, Cd at 1.04 Å, S at 1.37 Å, Cd at 1.72 Å, S at 2.06 Å and Cd at 2.41 Å beneath it as cut"]}, "method": {"name": "r²SCAN on a slab", "program": "dft"}, "notes": ["The cut breaks 7.2 Cd–S (2.52 to 2.53 Å) and 1.4 Zn–S (2.44 Å) bonds per nm², for the two new faces together.", "The slab's two sides differ, so its energy and stress are their means, and any pair of numbers is in the order of the terminations.", "The slab is bare and stoichiometric. A learned potential (PET-OMat) chose its cut.", "The remaining notes are on the crystal's structure and ground state.", "The gap in r²SCAN is typically 20 to 30% too narrow, by our tests."], "caution": "Some of these results are doubtful; see the notes after them.", "values": {"mean_surface_energy_J_per_m2": null, "ionisation_energy_eV": null, "electron_affinity_eV": null}, "structure": {"cell": {"a": 4.078, "c": 50.371}, "sites": [["Cd", "3a", 0, 0, 0], ["Cd", "3a", 0, 0, 0.1963], ["Cd", "3a", 0, 0, 0.4019], ["Cd", "3a", 0, 0, 0.5981], ["Zn", "3a", 0, 0, 0.7988], ["S", "3a", 0, 0, 0.0503], ["S", "3a", 0, 0, 0.2465], ["S", "3a", 0, 0, 0.4524], ["S", "3a", 0, 0, 0.6484], ["S", "3a", 0, 0, 0.8449]], "relaxed_in": "r²SCAN", "starting_structure": "a calculated one from the Alexandria database", "slab": {"atoms": 50, "thickness_A": 17.5, "surface_cell": {"a": 4.08, "b": 16.95, "gamma": 90.0}}}, "ground_state": {"method": "r²SCAN", "program": "dft", "energy_above_hull_meV_per_atom": 24, "magnetic_order": "none"}, "notes_on_the_results": {"notes": ["As cut, the slab seems to have an electric field inside, from a polar cut or from charge that passes between its sides, and it wasn't relaxed. Another termination of this face needn't have one. Such a field tilts a slab's levels, and makes its energy depend on its thickness. So its figures are unreliable, and none is given as a value."], "on_the_method": {"known_error": "None applies, since it gives no value."}}, "run_times": {"this_property": ["The learned potential PET-OMat, first guess at the structure, which DFT may not use (10 atoms): 10 s on 4 vCPUs (AMD EPYC).", "The learned potential PET-OMat, screening and relaxations of candidate slabs, 5 runs (at most 128 atoms): from 48 s (1 face) to 3.5 min (14 faces) on 16 vCPUs, summing to 9.1 min.", "r²SCAN relaxation in a fixed cell (50 atoms, 3 k-points, cell with vacuum, 4 steps): 28 s on 16 vCPUs (AMD EPYC).", "r²SCAN relaxation in a fixed cell (80 atoms, 3 k-points, cell with vacuum, 4 steps): 5 s on one H100 GPU.", "r²SCAN single point, 14 runs: from 25 s (50 atoms, 6 k-points, cell with vacuum) to 9.1 min (90 atoms, 32 k-points, cell with vacuum) on 16 vCPUs (AMD EPYC), summing to 42 min.", "r²SCAN single point, 7 runs: from 9 s (10 atoms, 60 k-points) to 4.8 min (80 atoms, 6 k-points, cell with vacuum) on 4 vCPUs, summing to 7.2 min.", "r²SCAN single point, 3 runs (cell with vacuum): from 4 s (80 atoms, 5 k-points) to 13 s (90 atoms, 32 k-points) on one H100 GPU, summing to 23 s.", "r²SCAN single point with band energies (80 atoms, 6 k-points, bands at 17 k-points, cell with vacuum): 8 s on one H100 GPU.", "r²SCAN single point with band energies, 2 runs (10 atoms, bands at 1 k-point): 3 s (25 k-points) and 10 s (49 k-points) on 4 vCPUs (AMD EPYC).", "HSE06 single point (10 atoms, 49 k-points): 13 s on 16 vCPUs (AMD EPYC).", "HSE06 single point (50 atoms, 2 k-points, cell with vacuum): 16 min on 16 vCPUs (AMD EPYC).", "Together these used 19 vCPU-hours and 36 s of an H100.", "These runs were for 8 cuts of its faces together."]}}